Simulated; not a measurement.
{"formula": "Cs3WF6", "space_group": "P4/mnc", "property": "magnetic ordering temperature, exchange couplings and magnons", "method": {"name": "r²SCAN+U (U = 3 eV on W) fit to collinear orders' energies, with a classical Monte Carlo", "program": "The DFT code and UppASD 6.0.2", "known_error": "On oxides and fluorides with a U it was mostly too low, and came within a quarter of the measured ordering temperature for 7 of 9 in our first test but only 1 of 11 in a second, where it gave 0.1 to 2 times the measured one, and it was far too high for a ferromagnetic iodide."}, "notes": ["These values belong to the calculated collinear order, which may well not be the real one, and another order would have others.", "The couplings are from the energies of collinear orders, with the relaxed crystal held. 9 runs were made, in cells of up to 40 atoms. The k-meshes have 12 to 36 points.", "The model leaves out anisotropy, which can hold a collinear order against a small gain.", "The Curie–Weiss temperature is much rougher than an ordering temperature, and can have the wrong sign where couplings compete.", "A coupling's neighbours are the number of such pairs that an atom of its first site has, on average.", "With the same couplings, quantum spins S would have mean-field and Curie–Weiss temperatures (S + 1)/S times as large as these classical ones.", "With a U the couplings and magnons may still be too strong. Classical spins order too low, which can hide that in the temperature.", "The values leave out spin–orbit coupling.", "The remaining notes are on the crystal's structure and ground state.", "The gap in r²SCAN+U may be too narrow, but a U on Mo or W can also open a gap in a crystal that is really a metal.", "The magnetic orders were compared without spin–orbit coupling, which is strong on W, and can change which is lowest.", "r²SCAN+U can choose the wrong magnetic order, or give one to a crystal that really has none."], "caution": "Some of these results are doubtful; see the notes after them.", "structure": {"cell": {"a": 6.723, "c": 9.898}, "sites": [["Cs", "2a", 0, 0, 0], ["Cs", "4d", 0, 0.5, 0.25], ["W", "2b", 0, 0, 0.5], ["F", "4e", 0, 0, 0.289], ["F", "8h", 0.2225, 0.363, 0]], "relaxed_in": "r²SCAN+U (U = 3 eV on W)", "starting_structure": "a calculated one from the Alexandria database"}, "values": {"curie_temperature_K": null, "mean_field_temperature_K": null, "curie_weiss_temperature_K": -0.32, "model_keeps_the_order": false, "magnon_bandwidth_meV": null, "mean_spins_with_what_they_induce_μB": {"W": 3.0}, "chief_couplings": [{"pair": "W–W", "distance_Å": 6.86, "neighbours": 8, "J_meV": -0.01}]}, "ground_state": {"method": "r²SCAN+U", "program": "dft", "energy_above_hull_meV_per_atom": 11, "magnetic_order": "ferromagnetic", "kind_of_order_is_decided_in_this_method": false}, "notes_on_the_results": {"notes": ["They are fitted to E = −Σ J e·e over pairs of unit vectors, so a positive J favours parallel spins. There are 2 couplings, out to 6.9 Å, which take in those of longer bonds. Of the couplings, 1 is too small to tell from none, and taken as none. The fit misses the energies by 0.00 meV per spin, where those energies span 0.09 meV per spin. One of the orders lies 0.08 meV per spin below the calculated order.", "All of one atom's couplings add up to: W −0.08 meV.", "Cooled in UppASD, the model ends in another collinear order, 0.08 meV per spin below this order. In that state the W–W pairs at 6.86 Å that are parallel in this order have a mean cosine of −1.00.", "In a classical Monte Carlo (UppASD) the cooled state orders at 0.25 K, against 0.32 K in mean field. Since that state isn't the collinear order that was calculated, neither of its temperatures is given as a value.", "The remaining notes are on the crystal's structure and ground state.", "The lowest calculated mixture of competing phases rests on the fitted energy of W, with which that metal's compounds are usually off by 0.1 eV for each of its atoms, and seldom by over 0.3. Alloys and other metal-rich compounds of W are left out in r²SCAN+U, and one of them might lower the mixture.", "The magnetic order is undecided, since the lowest states are too close to rank with confidence.", "The gap depends on the order: in r²SCAN+U and on the same k-points, another state, with opposed spins and no net moment, has a gap that is 0.11 eV wider."]}, "run_times": {"this_property": ["r²SCAN+U single point, 2 runs (20 atoms, 36 k-points, spin-polarised): 26 s each on 4 vCPUs (Intel Xeon).", "r²SCAN+U single point, 7 runs (40 atoms, spin-polarised): from 7 s (12 k-points) to 22 s (3×3×3 k-mesh) on 16 vCPUs, summing to 2.0 min.", "UppASD, classical Heisenberg Monte Carlo temperature scan with the model's ground state (2 spins and 8 couplings per cell, supercells of some thousands of spins): 33 s on 16 vCPUs (AMD EPYC).", "Together these used 44 vCPU-minutes."]}}